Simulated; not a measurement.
{"formula": "SrMgZnAl2", "space_group": "Imm2", "property": "plasma frequency and Fermi velocity", "method": {"name": "r²SCAN", "program": "The DFT code and BoltzTraP2 26.3.1", "known_error": "In our tests on 28 metals, its plasma frequencies missed the measured ones by 13% in the median and were mostly too high, most of all in the magnets Fe and FeSn, at 1.7 and 2.6 times the measured."}, "notes": ["BoltzTraP2 interpolated the bands from 306 irreducible k-points. The sums over the Fermi surface are at 300 K, without spin–orbit coupling. The plasma frequency is Drude's, unscreened. All electrons are taken to have one mean free path λ, which isn't calculated. Correlations that make electrons heavier are left out."], "values": {"plasma_frequency_eV": 5.13, "rms_fermi_velocity_1e5_m_per_s": 8.14, "resistivity_times_mean_free_path_1e-16_ohm_m2": 15.4, "lowest_plasma_frequency_eV": 4.87, "highest_plasma_frequency_eV": 5.59, "resistivity_times_mean_free_path_along_best_axis_1e-16_ohm_m2": 13.8, "resistivity_times_mean_free_path_along_worst_axis_1e-16_ohm_m2": 16.7}, "structure": {"cell": {"a": 4.398, "b": 4.477, "c": 11.551}, "sites": [["Sr", "2a", 0, 0, 0], ["Mg", "2b", 0, 0.5, 0.246], ["Zn", "2a", 0, 0, 0.61], ["Al", "2a", 0, 0, 0.3885], ["Al", "2b", 0, 0.5, 0.7465]], "relaxed_in": "r²SCAN", "starting_structure": "a calculated one from the Alexandria database"}, "ground_state": {"method": "r²SCAN", "program": "dft", "energy_above_hull_meV_per_atom": 15, "magnetic_order": "none"}, "notes_on_the_results": {"notes": ["The plasma frequency is 5.59 eV along c, 4.91 along a and 4.87 along b, with a root mean square of 5.13. On their own k-mesh, these sums have 0.35 states per eV and atom at the Fermi level.", "The resistivity times λ is 13.8 × 10⁻¹⁶ Ω m² along c, 16.0 along a and 16.7 along b, with a harmonic mean of 15.4."]}, "run_times": {"this_property": ["r²SCAN single point with band energies, 3 runs (5 atoms, 392 k-points): from 13 s (bands at 143 k-points) to 24 s (bands at 320 k-points) on 4 vCPUs (AMD EPYC), summing to 58 s.", "BoltzTraP2, band interpolation and Boltzmann transport, 2 runs (5 atoms, 3 bands): 5 s (143 irreducible k-points) and 12 s (306 irreducible k-points) on 4 vCPUs (AMD EPYC).", "Together these used 5.0 vCPU-minutes."]}}